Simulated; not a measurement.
{"property": "capture of carriers at a defect's level", "host": "α-quartz SiO₂", "formula": "SiO2", "space_group": "P3_221", "defect": "As on a site of Si next to P on a site of Si", "symbol": "As_Si–P_Si", "level": "(+1/0)", "series": ["Capture at the levels of As_Si–P_Si in α-quartz SiO₂", "Capture at the (+1/0) level of As_Si in α-quartz SiO₂, alone and with a neighbouring defect", "Capture at the (+1/0) level of P_Si in α-quartz SiO₂, alone and with a neighbouring defect"], "method": "Every value is calculated by DFT, and not measured, in our plane-wave PAW DFT code. Each is under its method's name: the screened hybrid HSE06; DD-r²SCAN, which is r²SCAN with a share of 1/ε∞ = 0.417 of unscreened exact exchange; the middle-range hybrid HISS; or plain r²SCAN, whose gap is too narrow. The cell has 144 sites, on r²SCAN's lattice, with one mean-value k-point and smooth cutoffs centred on 510 eV (HSE06 and HISS) and 540 eV (DD-r²SCAN and r²SCAN). Each charge's start came from a search of many sites, shapes and spins in r²SCAN and HSE06, on an earlier build. HSE06 relaxed those starts. To find two states that a downhill path joins, one charge's structure is then given the other charge and relaxed. Each method relaxed both states at those spins, and followed each along the line through the minima, with closed shells kept unpolarised. Lower electronic states were searched for at both minima's structures, and not at the other points. The points take a looser SCF tolerance than the default, which moved a test's energy by under 0.2 meV. Where the carrier leaves its orbital on the defect, the difference of the two curves is extended as a straight line. Levels have Kumagai and Oba's correction (Phys. Rev. B 89, 195205), and count from that method's own band edges. The ions beyond the cell are added, as a second vibration that a point charge displaces, to the relaxation energies, Huang–Rhys factors, light, barriers and cross-sections. Cross-sections follow Alkauskas, Yan and Van de Walle (Phys. Rev. B 90, 075202), on each method's anharmonic curves. All take HSE06's electron–phonon coupling with the bands within 26 meV of the edge, uncorrected for the cell's charge, and a point charge's Sommerfeld factor at HSE06's harmonic mean mass. That analysis is by our own code. There is no spin–orbit coupling, dispersion term, vibrational entropy or narrowing of the gap by vibrations.", "lab_check": {"result": "This kind missed most of the marks that were set before it was compared with measurements. Only its levels passed. The figures are HSE06's, mostly for Si, Ge and GaN, and no gate oxide or silicon nitride was checked.", "levels": "Passed in HSE06 and DD-r²SCAN, and missed in the other two. 55 of 57 were found, and missed by 0.13 eV on average (10% of the gap), and by up to 0.67. DD-r²SCAN's missed by 0.13, HISS's by 0.18 and r²SCAN's by 0.28. Differences within a host missed by 0.14 eV, which is 90% of their mean size, though those over 0.2 eV had the right sign in 93% of pairs. The only three in oxides (Ga₂O₃ and ZnO) were all about 0.4 eV too shallow (34 to 71% of their depth). HSE06's gaps of GaN and AlN are 8% too narrow, and the other hybrids' 5 to 16% too wide. Oxides' gaps may be further off.", "relaxation_energies": "Missed. 20 were too large by 0.17 eV on average (53% of the measured mean), as an offset and not a factor, and the other hybrids' were larger still. In GaN about 0.07 eV of that comes from how the measured ones are defined. Changes within a host were good to 28%, and those over 0.1 eV had the right sign in 96% of pairs. Ten phonon energies were 37% too low, largely as they leave out the ions beyond the cell.", "light": "Missed. All 16 energies were too low, by 0.45 eV on average (17%; DD-r²SCAN's missed by 12% and HISS's by 11%) and by up to 1.3 in ZnO, though changes over 0.2 eV within a host all had the right sign. Ten widths in GaN were within 11% on average, but their order was unreliable.", "cross_sections": "Missed badly. 30 of 44 got a value. The 16 that release under three times their relaxation energy were off by a median factor of 10, and by up to 10⁵. The other 14 were off by a median factor of about 6,000, and by up to 10¹⁰ or more, nearly all too low, as were all 7 at attractive centres.", "barriers": "Missed. The cross-sections' own had a value for only 11, which missed by 0.02 eV on average, or as much as their size. Of the 16 classical barriers on the curves, 8 were under 0.1 eV, and the rest were 0.12 to 2.3 eV. So a high barrier or a small cross-section here doesn't show that the real capture is slow."}, "known_error": "A random sample, of 69 levels of 25 defects, was repeated in HSE06 in a cell about twice as large, at one k-point. In gaps over 2 eV the levels moved by 0.3% of the gap on average, the relaxation energies by 1.5% of their mean and the barriers by 5% of theirs. In narrower gaps those were 1.3%, 7% and 27%, the last mostly in a few cases. Cross-sections typically moved under twofold, but at worst by over 10⁵ (in Ge). By the later, fuller set of those repeats, about one in nine distances between the minima, and one in seven Huang–Rhys factors, moved by 10% or more. Searching 26 crossings in all coordinates changed their barriers by about 20% of their mean, and lowered 5 by over 0.1 eV. In a small cell, VASP's HSE06 repeated 172 sums of the two relaxation energies to 0.3% of their mean in the wider gaps, and to 0.5% in the narrower. In one more it ended in another electronic state, and was 55% higher. A barrier that rests on an extended curve is rough. Searching 61 defects again, with three times the random moves, found a lower state at 7 of their 183 stable charges (4%).", "definitions": "Q is the mass-weighted distance along the straight line from the higher charge's minimum (x = 0) to the lower's (x = 1). A charge's relaxation energy is its energy at the other's structure above its own minimum. Its phonon energy is from the cell's curvature along Q about that minimum, and its Huang–Rhys factor counts the phonons in its relaxation. A barrier on the curves is the least classical energy at which the two states meet, with the carrier at its band's edge. Tunnelling or a crossing off the line can make a real activation energy far lower, and a repulsive centre's field adds to it. Marcus's is (released − λ)²/4λ, for the mean relaxation energy λ, where the two are within twofold. A capture is inverted if it releases more than the final charge's relaxation energy. Light's energies are vertical ones, between the level and that band's edge. They're given where they lie in the gap and both charges keep the carrier on the defect, and don't show that it glows. A width is at half height, for a Gaussian. It takes one vibration along the line for all those in the cell, and so is narrower than they would give wherever soft and stiff ones both take part. A cross-section is for direct capture by many phonons alone, into one final structure, and is the coefficient over √(3kT/m), with the density-of-states mass. It leaves out capture through excited or hydrogen-like states, other vibrations, Auger capture and light, so a real one can be far larger. The carrier is taken to be in its band, though many oxides trap holes by themselves. A host's atom between the sites, with an empty site beside it, has sometimes just swung aside by about 1 Å, with its bonds whole. A small v is a vacancy.", "notes_with_values_in_HSE06_unless_they_name_another_method": ["Some of these results are doubtful; see the notes after them."], "band_gap_eV": {"HSE06": 7.82, "DD-r²SCAN": 10.58, "HISS": 8.97, "r²SCAN": 6.61}, "level_above_valence_band_eV": {"HSE06": 2.74, "DD-r²SCAN": 4.49, "HISS": 3.41, "r²SCAN": 1.91}, "distance_between_the_minima_u½Å": {"HSE06": 3.75, "DD-r²SCAN": 4.46, "HISS": 4.07, "r²SCAN": 3.63}, "longest_move_of_an_atom_Å": {"HSE06": 0.52, "DD-r²SCAN": 0.62, "HISS": 0.57, "r²SCAN": 0.5}, "part_of_each_relaxation_energy_from_ions_beyond_the_cell_eV": 0.33, "states": [{"charge": 1, "net_spin_μB": 1, "structure_in_HSE06": "One P lies on a 4-fold site of Si, with 4 O at 1.51 to 1.53 Å. One As lies on a 4-fold site of Si, with 4 O at 1.71 to 2.03 Å. Those two atoms are 3.15 Å apart.", "relaxation_energy_eV": {"HSE06": 1.68, "DD-r²SCAN": 1.95, "HISS": 1.87, "r²SCAN": 1.54}, "phonon_energy_meV": {"HSE06": 34, "DD-r²SCAN": 33, "HISS": 34, "r²SCAN": 33}, "Huang_Rhys_factor": {"HSE06": 43.0, "DD-r²SCAN": 52.0, "HISS": 48.0, "r²SCAN": 40.0}}, {"charge": 0, "net_spin_μB": 0, "structure_in_HSE06": "One O lies between the sites, with 1 P at 1.46 Å, 5 O at 2.45 to 3.10 Å and 1 As at 2.51 Å. One P lies 0.38 Å from a 4-fold site of Si, with 4 O at 1.46 to 1.56 Å. One As lies on a 4-fold site of Si, with 3 O at 1.77 to 1.81 Å. A 2-fold site of O is empty, 1.11 Å from the O, 1.84 Å from the P and 1.53 Å from the As.", "relaxation_energy_eV": {"HSE06": 1.97, "DD-r²SCAN": 2.24, "HISS": 2.18, "r²SCAN": 1.87}, "phonon_energy_meV": {"HSE06": 29, "DD-r²SCAN": 27, "HISS": 29, "r²SCAN": 29}, "Huang_Rhys_factor": {"HSE06": 59.0, "DD-r²SCAN": 74.0, "HISS": 67.0, "r²SCAN": 55.0}}], "electron_capture": {"reaction": "As_Si–P_Si(+1) + e⁻ → As_Si–P_Si(0)", "centre": "attractive", "energy_released_eV": {"HSE06": 5.08, "DD-r²SCAN": 6.09, "HISS": 5.56, "r²SCAN": 4.7}, "barrier_on_the_curves_eV": {"DD-r²SCAN": "over 2.5"}, "Marcus's_barrier_eV": {"HSE06": 1.45, "DD-r²SCAN": 1.89, "HISS": 1.54, "r²SCAN": 1.32}, "emitted_light_eV": {"HSE06": 3.11, "DD-r²SCAN": 3.84, "HISS": 3.38, "r²SCAN": 2.83}, "its_width_at_0_K_eV": {"HSE06": 0.74, "DD-r²SCAN": 0.74, "HISS": 0.76, "r²SCAN": 0.72}, "absorbed_light_that_frees_the_carrier_eV": {"HSE06": 6.76, "DD-r²SCAN": 8.04, "HISS": 7.43, "r²SCAN": 6.24}, "doubts_on_the_cross_section": "An attractive centre often captures much faster through its hydrogen-like states.", "direct_multiphonon_cross_section_at_300_K_cm²": {"HSE06": 2e-24, "DD-r²SCAN": "under 1e-24", "HISS": "under 1e-24", "r²SCAN": 4.6e-23}, "in_HSE06": {"coupling_eV_per_u½Å": 0.023, "coupling_taken_at": "As_Si–P_Si(0)", "Sommerfeld_factor_at_300_K": 25.0, "coefficient_at_300_K_cm³_per_s": 3.3e-17, "cross_section_cm²": {"150 K": "under 1e-24", "450 K": 2.9e-23}, "its_activation_energy_near_300_K_eV": 0.14}}, "hole_capture": {"reaction": "As_Si–P_Si(0) + h⁺ → As_Si–P_Si(+1)", "centre": "neutral", "energy_released_eV": {"HSE06": 2.74, "DD-r²SCAN": 4.49, "HISS": 3.41, "r²SCAN": 1.91}, "barrier_rests_on_an_extended_curve_in": "r²SCAN", "barrier_on_the_curves_eV": {"r²SCAN": 0.03}, "Marcus's_barrier_eV": {"HSE06": 0.12, "DD-r²SCAN": 0.68, "HISS": 0.24, "r²SCAN": 0.01}, "emitted_light_eV": {"HSE06": 1.06, "DD-r²SCAN": 2.54, "HISS": 1.54, "r²SCAN": 0.37}, "its_width_at_0_K_eV": {"HSE06": 0.62, "DD-r²SCAN": 0.62, "HISS": 0.63}, "absorbed_light_that_frees_the_carrier_eV": {"HSE06": 4.71, "DD-r²SCAN": 6.74, "HISS": 5.6, "r²SCAN": 3.77}, "direct_multiphonon_cross_section_at_300_K_cm²": {"HSE06": 1.8e-17, "DD-r²SCAN": "under 1e-24", "HISS": 2.4e-19, "r²SCAN": 1.3e-15}, "in_HSE06": {"coupling_eV_per_u½Å": 0.0068, "coupling_taken_at": "As_Si–P_Si(+1)", "Sommerfeld_factor_at_300_K": 1.0, "coefficient_at_300_K_cm³_per_s": 1e-10, "cross_section_cm²": {"150 K": 1.1e-17, "450 K": 3.1e-17}, "its_activation_energy_near_300_K_eV": 0.03}}, "agreement_between_methods": {"the_level_lies": {"in the gap's lower half": "HSE06, DD-r²SCAN, HISS and r²SCAN"}, "the_lower_barrier_on_the_curves_is": {"the hole's": "HSE06, DD-r²SCAN, HISS and r²SCAN"}, "the_electron's_capture_is": {"inverted": "HSE06, DD-r²SCAN, HISS and r²SCAN"}, "the_hole's_capture_is": {"inverted": "HSE06, DD-r²SCAN, HISS and r²SCAN"}, "range_of_λ_among_the_hybrids_as_percent_of_its_mean": 14}, "atoms_in_HSE06": {"orbital_that_takes_the_carrier": "By Löwdin's projections at x = 0.4 and one k-point, which can make like atoms differ, it has 42% on As1 (mostly s), 21% on O1 (mostly p) and 19% on O7 (mostly p), and 0% on the half of the atoms that is furthest from the defect.", "bonds_and_near_distances_that_change_most_Å_from_+1_to_0": ["O1–As1 2.025 → 2.515", "O6–As1 1.714 → 1.774", "O5–As1 1.711 → 1.769", "O1–P1 1.515 → 1.459", "O5–Si1 1.646 → 1.606", "Si2–O6 1.640 → 1.604"], "columns": "atom | place at x = 0, in Å from the defect's middle | move to x = 1, in Å | moments at x = 0 and 1, in μB | Bader charges likewise", "nearest_atoms": ["P1 | 1.20 0.00 1.02 | 0.11 0.12 0.06 | 0.02 0.00 | 3.93 3.90", "As1 | -1.20 0.00 -1.02 | 0.06 -0.04 -0.04 | 0.38 0.00 | 2.40 1.98", "O1 | 0.21 0.80 0.19 | 0.35 0.34 0.17 | 0.21 0.00 | -1.41 -1.53", "O2 | 1.49 0.84 2.27 | 0.24 -0.15 0.20 | 0.02 0.00 | -1.63 -1.64", "O3 | 2.48 -0.33 0.25 | 0.11 -0.04 0.08 | 0.00 0.00 | -1.63 -1.64", "O4 | 0.65 -1.35 1.50 | -0.04 0.12 -0.05 | 0.00 0.00 | -1.63 -1.64", "O5 | -1.83 1.50 -1.56 | -0.12 -0.06 -0.05 | 0.05 0.00 | -1.43 -1.49", "O6 | -2.31 -0.48 0.19 | -0.04 -0.04 -0.05 | 0.04 0.00 | -1.44 -1.49", "Si1 | -2.78 2.11 -2.76 | -0.06 -0.01 -0.02 | 0.01 0.00 | 3.35 3.34", "Si2 | -3.78 -0.14 0.84 | 0.01 -0.02 -0.03 | 0.01 0.00 | 3.35 3.35"]}, "curves_in_HSE06": {"columns": "x | Q in u½Å | the cell's energy in eV above its own minimum, of As_Si–P_Si(+1) | of As_Si–P_Si(0). Brackets mark a point that the curve leaves out, as one charge's electrons are changing their state there or before it, and a dash one that wasn't obtained.", "points": ["-0.96 | -3.58 | 2.653 | (7.179)", "-0.74 | -2.79 | 1.443 | 5.593", "-0.52 | -1.96 | 0.638 | 4.146", "-0.29 | -1.08 | 0.176 | 2.867", "0.00 | 0.00 | 0.000 | 1.639", "0.20 | 0.75 | 0.070 | 1.012", "0.40 | 1.50 | 0.260 | 0.551", "0.60 | 2.25 | 0.546 | 0.238", "0.80 | 3.00 | 0.912 | 0.058", "1.00 | 3.75 | 1.346 | 0.000", "1.31 | 4.91 | 2.132 | 0.134", "1.65 | 6.20 | 3.153 | 0.602", "1.99 | 7.47 | (4.258) | 1.413", "2.34 | 8.76 | – | 2.619"]}, "host_crystal": {"primitive_cell_Å": ["4.9192 0.0000 0.0000", "-2.4596 4.2602 0.0000", "0.0000 0.0000 5.4160"], "supercell_matrix": [[-2, 1, 0], [-2, -3, 0], [2, 1, 2]], "nearest_image_Å": 13, "means_over_directions_in_r²SCAN": {"optical_permittivity": 2.4, "static_permittivity": 4.5, "mean_longitudinal_optical_phonon_meV": 124}, "masses_of_one_band_and_valley_in_HSE06": {"electron": {"density_of_states": 0.49, "harmonic_mean": 0.49}, "hole": {"density_of_states": 4.2, "harmonic_mean": 3.0}}}, "notes_on_the_results": {"notes_with_values_in_HSE06_unless_they_name_another_method": ["As_Si–P_Si(+1) is never the lowest charge (a negative U), by at least 0.09 eV: +2 and 0 are equal at 2.83 eV from the valence band's edge.", "In DD-r²SCAN an atom moves by over 0.6 Å, so one straight vibration describes the change only roughly.", "A level that involves a strongly relaxed state can depend on the cell. "]}, "run_times": ["HSE06 relaxation and search for lower electronic states in our DFT code, 3 runs (144 atoms): 20 to 33 s each on one H100.", "HSE06 in our DFT code: both charges' relaxations, the points of both curves, and the searches for lower electronic states (144 atoms): 141 s on one H100.", "HSE06 relaxation of the perfect supercell, and band edges in the primitive cell, in our DFT code (144 atoms): 15 s on one H200.", "HSE06 electron–phonon couplings with the band edges in our DFT code (144 atoms): 114 s on one H100.", "DD-r²SCAN in our DFT code: both charges' relaxations, the points of both curves, and the searches for lower electronic states (144 atoms): 215 s on one H100.", "DD-r²SCAN relaxation of the perfect supercell, and band edges in the primitive cell, in our DFT code (144 atoms): 14 s on one H200.", "HISS in our DFT code: both charges' relaxations, the points of both curves, and the searches for lower electronic states (144 atoms): 227 s on one H100.", "HISS relaxation of the perfect supercell, and band edges in the primitive cell, in our DFT code (144 atoms): 24 s on one H200.", "r²SCAN in our DFT code: both charges' relaxations, the points of both curves, and the searches for lower electronic states (144 atoms): 517 s on 32 vCPUs (AMD EPYC 9755).", "r²SCAN relaxation of the perfect supercell, and band edges in the primitive cell, in our DFT code (144 atoms): 10 s on 32 vCPUs (AMD EPYC)."]}